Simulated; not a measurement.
{"formula": "V8N", "space_group": "P4_2/mnm", "property": "optical response and colour of a metal", "method": {"name": "r²SCAN", "program": "dft", "known_error": "In our tests on 21 metals, its reflectance near 633 nm missed the measured one by 4 percentage points in the median, but by 19 to 28 in copper, TiN and AuAl₂, and in an earlier test by 38 in VN."}, "notes": ["The spectrum is that of independent particles, without local fields or spin–orbit coupling. The free electrons' damping isn't calculated, but taken as 0.1 eV. The transitions between bands are smeared by 0.1 eV, and their lifetimes, which would smooth peaks and dips, are left out.", "A reflectance is a flat surface's at normal incidence, and the colour is that of its mirror reflection in daylight. They and ε are means over polarisations. The film is free-standing and has that mean ε, and the sunlight is AM1.5G. The sphere is far smaller than the wavelength, and a value for a range is a mean over photon energy. The dip is the lowest clear local minimum from 390 to 750 nm, and its place is only rough.", "The lowest plasmon is taken as the first energy at which ε₁ rises through zero with an ε₂ under 2, or under 5 if that zero is sharp. The strongest peak of energy loss can lie far higher. Over 8 eV ε₁ often grazes zero, so the plasmon can be many eV wide, and another zero could have counted. Its energy hasn't been tested against measurement."], "values": {"unscreened_plasma_energy_of_free_electrons_eV": 3.81, "least_unscreened_plasma_energy_over_polarisations_eV": 3.15, "polarisation_of_plasmon_and_onset": "along c", "lowest_plasmon_eV": 12.52, "interband_onset_eV": null, "reflectance_percent": {"450 nm": 54, "550 nm": 53, "633 nm": 57, "650 nm": 58}, "permittivity_at_633_nm": {"ε1": 0.62, "ε2": 26}, "dip_in_reflectance": {"wavelength_nm": 540, "reflectance_percent": 53}, "interband_ε2": {"0.5 eV": 82, "0.75 eV": 46, "1 eV": 40, "1.25 eV": 36, "1.5 eV": 33, "2 eV": 24, "3 eV": 24, "5 eV": 8.7}, "colour_CIELAB": {"L*": 78, "a*": 2, "b*": 0, "C*": 2}, "sunlight_absorbed_by_an_opaque_piece_percent": 39, "daylight_through_a_10_nm_film_percent": 19, "width_of_hyperbolic_range_eV": 0.0, "absorption_of_a_small_sphere_in_water_um2_per_um3": {"400 to 700 nm": 10, "700 to 1350 nm": 4.2}, "mean_interband_ε2_from_800_to_2500_nm": 43}, "structure": {"cell": {"a": 8.679, "c": 2.959}, "sites": [["V", "4f", 0.1569, 0.1569, 0], ["V", "4f", 0.3876, 0.3876, 0], ["V", "8i", 0.1148, 0.6269, 0], ["N", "2a", 0, 0, 0]], "relaxed_in": "r²SCAN", "starting_structure": "a calculated one from the Materials Project"}, "ground_state": {"method": "r²SCAN", "program": "dft", "energy_above_hull_meV_per_atom": 0, "magnetic_order": "none"}, "notes_on_the_results": {"notes": ["The free electrons' plasma energy is 3.81 eV (3.1 across c and 4.9 along c). The plasmon is given for light polarised along c, where the crystal conducts best. That polarisation's ε₁ first rises through zero at 1.29 eV, but with an ε₂ of 36 that is too damped to count as a plasmon. The lowest zero that is sharp, or has little loss, is the plasmon at 12.52 eV.", "For light polarised along c, the ε₂ of the transitions between bands is already over 1 at 0.3 eV, the lowest energy that is looked at, so no onset is given. A clear window, in which it stays under 1 just above the plasmon, is looked for only where the plasmon lies under 5 eV.", "The absorption of a small sphere of it in water has no strong, clear peak between 0.5 and 5 eV, but rises to 44 μm² per μm³ by 5 eV. The sphere's plasmon needs ε₁ near −3.5 and a small ε₂.", "From 1.39 eV to 1.58 eV, ε₁ is negative for one polarisation and positive for another, and that is the widest of several such stretches. But to count as hyperbolic it has to be larger in size than ε₂ in both, and no such range is 0.05 eV wide. Within that stretch it comes nearest at 1.49 eV, where ε is −1.4 + 34i across c and 1.5 + 34i along c."]}, "run_times": {"this_property": ["r²SCAN single point with independent-particle optics (18 atoms, 256 k-points, 151 empty bands): 30 min on 4 vCPUs (AMD EPYC)."]}}